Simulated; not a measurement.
{"formula": "TaPd12Au3", "space_group": "P4/mmm", "property": "Bader charges", "method": {"name": "r²SCAN, with Bader's analysis of the density", "program": "our DFT code", "known_error": "In our tests on over 100 crystals, our DFT code's and VASP's mean charges of an element differed by 0.01 e in the median, and by about 0.3 e at most, in perchlorates, where our DFT code's match a calculation with all the electrons."}, "notes": ["Sites are numbered by element in the order of the structure's list, and are given only where an element's atoms differ by 0.05 e or more.", "A Bader charge is not an oxidation state: in a salt it's usually smaller, and in an alloy it also counts how the atoms share the space.", "Our own script averages the atoms' charges, and gives any maximum of the density on a bond between two like atoms of a non-metal or metalloid to those atoms.", "Electrons between the atoms, as in an electride, count as an atom's unless the density has a maximum there.", "The values leave out spin–orbit coupling."], "caution": "The crystal's structure or ground state is in some doubt; see the notes after the results.", "structure": {"cell": {"a": 3.953, "c": 15.842}, "sites": [["Ta", "1a", 0, 0, 0], ["Pd", "1c", 0.5, 0.5, 0], ["Pd", "1d", 0.5, 0.5, 0.5], ["Pd", "2h", 0.5, 0.5, 0.2473], ["Pd", "4i", 0, 0.5, 0.1185], ["Pd", "4i", 0, 0.5, 0.3749], ["Au", "1b", 0, 0, 0.5], ["Au", "2g", 0, 0, 0.249]], "relaxed_in": "r²SCAN", "starting_structure": "a calculated one from the Alexandria database"}, "values": {"mean_charges_e": {"Ta": 1.69, "Pd": -0.1, "Au": -0.18}, "charges_of_unlike_sites_e": {"Pd1": -0.4, "Pd2": 0.05, "Pd3": 0.02, "Pd4": -0.26, "Pd5": 0.05, "Au1": -0.15, "Au2": -0.2}, "mean_basin_volumes_Å3": {"Ta": 12.6, "Pd": 15.2, "Au": 17.4}}, "ground_state": {"method": "r²SCAN", "program": "our DFT code", "energy_above_hull_meV_per_atom": 22, "magnetic_order": "ferromagnetic", "kind_of_order_is_decided_in_this_method": false}, "notes_on_the_results": {"notes": ["The remaining notes are on the crystal's structure and ground state.", "The magnetic order is undecided, since the lowest states are too close to rank with confidence. DFT often gives a metal weak moments that the real one lacks, so this one's may not be real."]}, "run_times": {"this_property": ["Our DFT code, r²SCAN single point with Bader charges (16 atoms, 1,152 k-points, spin-polarised): 84 s on 16 vCPUs (AMD EPYC)."]}}